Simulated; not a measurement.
{"formula": "TiNbMn2", "space_group": "Fm-3m", "property": "Bader charges", "method": {"name": "r²SCAN, with Bader's analysis of the density", "program": "our DFT code", "known_error": "In our tests on over 100 crystals, our DFT code's and VASP's mean charges of an element differed by 0.01 e in the median, and by about 0.3 e at most, in perchlorates, where our DFT code's match a calculation with all the electrons."}, "notes": ["A Bader charge is not an oxidation state: in a salt it's usually smaller, and in an alloy it also counts how the atoms share the space.", "Our own script averages the atoms' charges, and gives any maximum of the density on a bond between two like atoms of a non-metal or metalloid to those atoms.", "Electrons between the atoms, as in an electride, count as an atom's unless the density has a maximum there.", "The remaining notes are on the crystal's structure and ground state.", "r²SCAN can give a metal moments that are too large, or that the real one lacks, and can choose the wrong order."], "values": {"mean_charges_e": {"Ti": 1.23, "Nb": 0.55, "Mn": -0.89}, "mean_basin_volumes_Å3": {"Ti": 9.7, "Nb": 14.8, "Mn": 15.1}}, "structure": {"cell": {"a": 6.028}, "sites": [["Ti", "4a", 0, 0, 0], ["Nb", "4b", 0.5, 0.5, 0.5], ["Mn", "8c", 0.25, 0.25, 0.25]], "relaxed_in": "r²SCAN", "starting_structure": "a calculated one from the Open Quantum Materials Database"}, "ground_state": {"method": "r²SCAN", "program": "our DFT code", "energy_above_hull_meV_per_atom": 36, "magnetic_order": "ferrimagnetic"}, "run_times": {"this_property": ["Our DFT code, r²SCAN single point with Bader charges (4 atoms, 16×16×16 k-mesh, spin-polarised): 48 s on 4 vCPUs (Intel Xeon)."]}}